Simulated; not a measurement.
{"formula": "BaAuO2", "space_group": "C2/m", "property": "effective masses", "method": {"name": "r²SCAN without spin–orbit coupling or phonons, as the bare bands' conductivity masses, averaged over each edge's carriers at 300 K", "program": "The DFT code and BoltzTraP2 26.3.1", "known_error": "We have no test on the edges of a gap that may lie between d levels, whose masses depend strongly on the functional."}, "notes": ["A carrier's mass is the harmonic mean over directions.", "The distance to the next band is the least at one k-point, among the states within 0.1 eV of the edge.", "Coordinates of k are in the reciprocal axes of the conventional cell.", "The remaining notes are on the crystal's structure and ground state.", "In our tests on compounds of Rh, Ir, Pd, Pt or Au with oxygen or a halogen, the gap in r²SCAN was typically 30 to 50% narrower than HSE06's, which may itself be too wide."], "caution": "Some of these results are doubtful; see the notes after them.", "values": {"electron_mass_mₑ": 1.7, "electron_masses_by_direction_mₑ": {"at 19° from the normal to the bc plane": 0.83, "along b": 2.9, "at 19° from c": 4.0}, "electron_density_of_states_mass_mₑ": 6.9, "effective_density_of_conduction_states_at_300_K_per_cm3": 4.5e+20, "conduction_bottom_at": "near k = (0, 0.48, 0)", "distance_to_the_next_conduction_band_eV": 1.29, "hole_mass_mₑ": 1.3, "hole_masses_by_direction_mₑ": {"at 2° from [101]": 0.93, "along b": 1.3, "at 29° from c": 1.9}, "hole_density_of_states_mass_mₑ": 1.3, "effective_density_of_valence_states_at_300_K_per_cm3": 3.7e+19, "valence_top_at": "zone-boundary point k = (0, 0, 0.5)", "distance_to_the_next_valence_band_eV": 0.26}, "structure": {"cell": {"a": 7.334, "b": 10.18, "c": 3.869, "beta": 90.19}, "sites": [["Ba", "4e", 0.25, 0.25, 0], ["Au", "2c", 0, 0, 0.5], ["Au", "2d", 0, 0.5, 0.5], ["O", "4h", 0, 0.1982, 0.5], ["O", "4i", 0.252, 0, 0.7263]], "relaxed_in": "r²SCAN", "starting_structure": "a calculated one from the Materials Project"}, "ground_state": {"method": "r²SCAN", "program": "dft", "energy_above_hull_meV_per_atom": 54, "magnetic_order": "none"}, "notes_on_the_results": {"notes": ["HSE06 puts the conduction bottom at zone-boundary point k = (0.5, 0.5, −0.5), so the electrons' masses may differ from these.", "The gap of these bands, 1.58 eV, is well under HSE06's with spin–orbit coupling, 2.76, so their edges may be other states than the real ones, or have other shapes."]}, "run_times": {"this_property": ["r²SCAN single point with band energies, 2 runs (8 atoms, 54 k-points): 11 s (bands at 1 k-point) and 22 s (bands at 108 k-points) on 4 vCPUs (AMD EPYC).", "r²SCAN single point with band energies, 4 runs (8 atoms, 54 k-points): from 9 s (bands at 262 k-points) to 14 s (bands at 299 k-points) on 16 vCPUs (AMD EPYC), summing to 48 s.", "BoltzTraP2, band interpolation and Boltzmann transport (8 atoms, 3 bands, 629 irreducible k-points): 8 s on 4 vCPUs (Intel Xeon).", "Together these used 16 vCPU-minutes."]}}